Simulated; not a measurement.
{"formula": "Nd5Ge3C", "space_group": "P6_3/mcm", "property": "phonon spectrum", "method": {"name": "harmonic phonons by finite displacements in r²SCAN", "program": "Our DFT code for the forces and phonopy 4.13 for the interpolation, with our own scripts for the force constants and sums", "known_error": "In our tests of r²SCAN, 11 of 136 crystals with a measured structure had an imaginary mode, and in 7 crystals whose lowest mode was at 20i to 73i cm⁻¹, VASP's lay within 9 cm⁻¹ of it."}, "notes": ["The force constants are from frozen waves at 4 distinct wavevectors, on a superlattice that is at least 13 Å across.", "The electrons are smeared by 0.15 eV, which weakens any anomaly that comes from the Fermi surface.", "The zone's boundary is listed only where a wave doubles the cell.", "In a metal an imaginary mode can depend on the functional: in our test on a compound without moments, one of about 70i cm⁻¹ in r²SCAN was a real 75 in PBEsol.", "The k-points can move a metal's low modes far: in our tests a denser mesh raised one by half in one metal, and made a large imaginary one real in another.", "The dispersion's lines are in the reciprocal axes of the conventional cell, and run from Γ up to the wave that doubles the primitive cell. A point with * is interpolated, which is least sure for the lowest branches, and can make a real mode imaginary.", "A negative frequency is an imaginary one.", "Our tests of these vibrations against measurement had no crystal with a partly filled 4f shell in the core.", "The remaining notes are on the crystal's structure and ground state.", "Nd is calculated as trivalent, with its 4f electrons held in the core, so their moment and levels are left out. Its PAW file is pslibrary's, regenerated with an added f projector that was set by agreement with VASP."], "caution": "Some of these results are doubtful; see the notes after them.", "structure": {"cell": {"a": 8.811, "c": 6.826}, "sites": [["Nd", "4d", "1/3", "2/3", 0], ["Nd", "6g", 0.2217, 0, 0.25], ["Ge", "6g", 0.5878, 0, 0.25], ["C", "2b", 0, 0, 0]], "relaxed_in": "r²SCAN", "starting_structure": "a calculated one from the Materials Project"}, "values": {"has_imaginary_modes": true, "most_imaginary_frequency_cm-1": -43, "most_imaginary_at": "A", "highest_frequency_cm-1": 505, "optical_frequencies_at_gamma_cm-1": [-34, -34, 52, 62, 62, 64, 64, 71, 71, 77, 79, 81, 81, 83, 88, 88, 91, 91, 98, 102, 102, 106, 108, 108, 109, 109, 117, 117, 122, 125, 131, 134, 134, 134, 134, 139, 139, 141, 141, 147, 147, 164, 165, 167, 174, 321, 321, 351, 351, 352, 505], "frequencies_at_zone_boundary_cm-1": {"A": [-43, -43, -43, -43, 50, 50, 50, 50, 62, 62, 67, 67, 67, 67, 82, 82, 85, 85, 85, 85, 92, 92, 98, 98, 98, 98, 112, 112, 119, 119, 125, 125, 125, 125, 131, 131, 133, 133, 133, 133, 144, 144, 144, 144, 162, 162, 165, 165, 316, 316, 316, 316, 450, 450], "M": [-36, 27, 35, 37, 49, 49, 51, 56, 58, 65, 66, 70, 71, 75, 77, 78, 79, 85, 90, 90, 92, 94, 96, 103, 105, 105, 106, 106, 108, 110, 113, 124, 129, 130, 131, 132, 137, 139, 141, 144, 149, 149, 154, 155, 156, 160, 161, 172, 304, 315, 321, 331, 348, 503], "L": [-17, -17, 27, 27, 40, 40, 55, 55, 66, 66, 68, 68, 76, 76, 80, 80, 84, 84, 85, 85, 94, 94, 97, 97, 103, 103, 108, 108, 113, 113, 121, 121, 125, 125, 133, 133, 139, 139, 143, 143, 146, 146, 152, 152, 156, 156, 160, 160, 324, 324, 338, 338, 441, 441]}, "dispersion_cm-1": {"(ζ, 0, 0)": {"ζ = 0": [-34, -34, 0, 0, 0, 52, 63, 63, 64, 64, 71, 71, 77, 79, 81, 81, 83, 88, 88, 91, 91, 98, 102, 102, 106, 108, 108, 109, 109, 117, 117, 122, 125, 131, 134, 134, 134, 134, 139, 139, 141, 141, 147, 147, 164, 165, 167, 174, 321, 321, 351, 351, 352, 505], "ζ = 1/4*": [-35, -22, 23, 23, 43, 51, 61, 61, 61, 63, 65, 70, 75, 78, 79, 82, 82, 84, 86, 92, 93, 96, 98, 103, 105, 106, 106, 108, 108, 111, 112, 125, 129, 129, 132, 134, 135, 138, 140, 144, 144, 146, 147, 150, 161, 164, 165, 173, 318, 321, 328, 341, 350, 504], "ζ = 1/2": [-36, 27, 35, 37, 49, 49, 51, 56, 58, 65, 66, 70, 71, 75, 77, 78, 79, 85, 90, 90, 92, 94, 96, 103, 105, 105, 106, 106, 108, 110, 113, 124, 129, 130, 131, 132, 137, 139, 141, 144, 149, 149, 154, 155, 156, 160, 161, 172, 304, 315, 321, 331, 348, 503]}, "(ζ, ζ, 0)": {"ζ = 0": [-34, -34, 0, 0, 0, 52, 63, 63, 64, 64, 71, 71, 77, 79, 81, 81, 83, 88, 88, 91, 91, 98, 102, 102, 106, 108, 108, 109, 109, 117, 117, 122, 125, 131, 134, 134, 134, 134, 139, 139, 141, 141, 147, 147, 164, 165, 167, 174, 321, 321, 351, 351, 352, 505], "ζ = 1/3*": [-30, 35, 35, 40, 44, 44, 53, 53, 59, 65, 67, 70, 70, 74, 74, 74, 76, 90, 90, 91, 91, 95, 101, 101, 103, 103, 106, 108, 108, 109, 109, 124, 130, 132, 132, 134, 134, 141, 144, 144, 144, 147, 155, 155, 158, 161, 161, 172, 314, 314, 318, 318, 347, 503], "ζ = 1/2": [-36, 27, 35, 37, 49, 49, 51, 56, 58, 65, 66, 70, 71, 75, 77, 78, 79, 85, 90, 90, 92, 94, 96, 103, 105, 105, 106, 106, 108, 110, 113, 124, 129, 130, 131, 132, 137, 139, 141, 144, 149, 149, 154, 155, 156, 160, 161, 172, 304, 315, 321, 331, 348, 503]}, "(0, 0, ζ)": {"ζ = 0": [-34, -34, 0, 0, 0, 52, 63, 63, 64, 64, 71, 71, 77, 79, 81, 81, 83, 88, 88, 91, 91, 98, 102, 102, 106, 108, 108, 109, 109, 117, 117, 122, 125, 131, 134, 134, 134, 134, 139, 139, 141, 141, 147, 147, 164, 165, 167, 174, 321, 321, 351, 351, 352, 505], "ζ = 1/4*": [-31, -31, 20, 20, 31, 31, 42, 66, 66, 67, 72, 72, 76, 77, 77, 78, 81, 81, 83, 91, 91, 97, 97, 100, 103, 103, 108, 117, 117, 118, 121, 121, 121, 126, 129, 132, 132, 137, 139, 139, 142, 142, 145, 145, 163, 163, 165, 171, 315, 315, 337, 337, 387, 492], "ζ = 11/24*": [-43, -43, -41, -41, 45, 45, 54, 54, 60, 64, 67, 67, 68, 68, 81, 83, 84, 84, 86, 86, 88, 97, 97, 97, 99, 99, 110, 114, 117, 121, 125, 125, 125, 125, 130, 132, 132, 133, 135, 135, 143, 143, 144, 144, 162, 162, 164, 166, 314, 314, 318, 318, 440, 460], "ζ = 1/2": [-43, -43, -43, -43, 50, 50, 50, 50, 62, 62, 67, 67, 67, 67, 82, 82, 85, 85, 85, 85, 92, 92, 98, 98, 98, 98, 112, 112, 119, 119, 125, 125, 125, 125, 131, 131, 133, 133, 133, 133, 144, 144, 144, 144, 162, 162, 165, 165, 316, 316, 316, 316, 450, 450]}}, "density_of_states": {"bin_width_cm-1": 40, "percent_of_modes": [5, 21, 28, 27, 4, 0, 0, 2, 6, 1, 1, 1, 1], "percent_imaginary": 3.1}, "mean_frequency_cm-1": null, "zero_point_energy_meV_per_atom": null, "vibrational_entropy_J_per_K_mol_atoms": null, "isochoric_heat_capacity_J_per_K_mol_atoms": null}, "ground_state": {"method": "r²SCAN", "program": "our DFT code", "energy_above_hull_meV_per_atom": 86, "magnetic_order_without_4f_moments": "none"}, "notes_on_the_results": {"notes": ["The imaginary modes weren't calculated again with more k-points, although too few can make one where the bands are steep.", "There are imaginary modes at 4 of the 4 wavevectors that were calculated. The lowest calculated mode is 43i cm⁻¹ at A. It has 66% of its kinetic energy on Ge and 30% on Nd. So the crystal, as calculated, would distort at 0 K, unless zero-point motion prevents it. Heat can make such a structure stable, which harmonic phonons can't show.", "The sums over the modes don't count as values, since they need every mode to be real. With every imaginary mode, which is 3.1% of all, taken as a real one of the same size, the sums over the zone give a mean frequency of 129 cm⁻¹, a zero-point energy of 24.0 meV per atom, and at 298 K an entropy of 42.7 and a heat capacity of 23.8 J/(K·mol of atoms). The lowest gap in the spectrum runs from 174 to 304 cm⁻¹."]}, "run_times": {"this_property": ["Our DFT code, r²SCAN single point, 30 runs: from 31 s (18 atoms, 288 k-points) to 10 min (36 atoms, 144 k-points) on 16 vCPUs, summing to 2.3 h.", "phonopy, phonon spectrum and thermal properties from given force constants (18 atoms): 2 s on 4 vCPUs (Intel Xeon).", "phonopy, phonon density of states from given force constants (18 atoms): 2 s on 4 vCPUs (Intel Xeon).", "phonopy, phonon dispersion from given force constants (18 atoms): 1 s on 4 vCPUs (Intel Xeon).", "Together these used 37 vCPU-hours."]}}